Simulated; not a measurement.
{"material": "amorphous C₆₁H₃₉ at 1.680 g/cm³", "family": "covalent amorphous films", "design": {"base": "C", "second": "H", "second_percent": 39, "third": null, "third_percent": 0, "fourth": null, "fourth_percent": 0, "packing": 66}, "nominal_atomic_percent": {"C": 61.0, "H": 39.0}, "method": "One cell of this glass, which learned potentials quenched from the melt and DFT then relaxed. One cell's values scatter about the glass's. Springs hindered gas molecules from forming while it was hot, and where there is Si they also hinder any O from bonding to C or H. The density is an input. So fast a quench leaves far more dangling bonds than a real film has, and the composition may really crystallise or unmix. VASP then calculated the cells in r²SCAN+rVV10 at one k-point, without spin. A cell counts as relaxed if no force is over 0.15 eV/Å. A learned potential proposes how the ions follow a strain or a field, and directions in which it slides are pinned. That can leave one cell's modulus a fifth too high. The moduli are Voigt's averages, an upper bound. Neighbours are counted within 0.4 Å of the sum of their covalent radii but not across four-membered rings, and their means are over the atoms other than hydrogen. The mean bond length averages each kind of bond's median, and leaves out bonds to hydrogen. The formation energy is from the elements' crystals and molecules, whose runs had their own cutoff and k-meshes, with no correction. The electrons' responses are plain r²SCAN's. The spectrum is of independent electrons on a finer mesh, with the empty bands raised by HSE06's shift. The index is at 633 nm, from ε∞ in a finite field, with that spectrum's dispersion. A defect's absorption can pull a cell's index below √ε∞.", "check_against_measurements": {"summary": "Against measurements on deposited films, at their measured densities, this method's mean error, and its root-mean-square error in a change, were: Young's modulus 15% high and 31% (9 cases, and 4 with no value); index 31% high and 76% (10 cases, and 7 with no value); dielectric constant κ 4% low and 23% (13 cases, and 1 with no value). Over amorphous materials of all sorts, they were 1% high and 2% for 50 bond lengths, and 1% high and 13% for 53 coordination numbers. The index did no better than predicting no change. No formation energy or thermal conductivity was compared.", "properties": {"Young's modulus": {"bar": "missed, with an error in a change of 31%, against a bar of 22% and 143% for predicting no change", "least_change_taken_as_resolved": "37%"}, "dielectric constant κ": {"bar": "missed, with an error in a change of 23%, against a bar of 15% and 40% for predicting no change", "least_change_taken_as_resolved": "27%"}, "mean bond length": {"bar": "missed, with an error in a change of 2.7% among films, against a bar of 2% and 22% for predicting no change", "least_change_taken_as_resolved": "4%"}, "mean coordination number": {"bar": "missed, with an error in a change of 13% (15% among films), against a bar of 10% and 69% for predicting no change", "least_change_taken_as_resolved": "17%"}}, "failed": {"refractive index": "an error in a change of 76%, against a bar of 3.5% and 18% for predicting no change"}}, "atoms_in_the_cell": {"C": 85, "H": 54}, "density_g_per_cm3": 1.68, "youngs_modulus_gpa": 84.171, "mean_coordination": 3.224, "mean_bond_length_angstrom": 1.43, "formation_energy_ev_per_atom": 0.118, "pressure_gpa": 2.646, "bulk_modulus_gpa": 64.835, "shear_modulus_gpa": 32.786, "hse06_gap_between_levels_at_gamma_ev": 0.337, "failures": ["It gave no response to a field. Its gap in r²SCAN is under 0.25 eV, which is too narrow for a finite field."], "structure_from_the_learned_potential": {"cubic_cell_side_angstrom": 10.205, "positions_angstrom": {"C": [[3.501, 8.444, 9.176], [2.82, 2.546, 5.678], [5.004, 3.95, 2.38], [3.559, 8.354, 3.751], [1.431, 8.054, 0.801], [7.896, 4.441, 5.728], [5.842, 10.168, 0.409], [7.723, 3.368, 4.898], [0.048, 6.34, 7.938], [3.801, 1.67, 5.101], [1.313, 9.678, 3.185], [8.042, 0.456, 0.822], [8.746, 1.383, 3.673], [7.795, 3.615, 8.596], [7.064, 3.1, 9.652], [4.906, 2.91, 7.618], [9.424, 7.118, 1.294], [4.239, 5.122, 2.091], [9.285, 5.382, 7.658], [4.565, 8.586, 8.246], [2.325, 7.824, 8.725], [0.016, 9.974, 8.667], [9.899, 5.638, 5.189], [0.185, 6.8, 9.28], [3.982, 5.138, 8.026], [3.813, 0.35, 5.589], [0.622, 1.031, 8.271], [3.544, 9.041, 0.27], [8.467, 5.457, 9.985], [0.175, 8.811, 2.778], [9.198, 1.007, 1.292], [4.62, 2.093, 4.013], [9.229, 1.825, 2.472], [1.013, 6.79, 6.925], [2.585, 8.749, 1.236], [8.18, 7.778, 3.244], [6.115, 1.801, 2.076], [4.438, 3.386, 3.551], [0.915, 6.386, 5.585], [8.499, 4.825, 8.717], [9.086, 9.355, 4.973], [9.418, 6.461, 0.053], [7.986, 9.636, 9.905], [2.027, 2.342, 6.835], [9.265, 4.713, 6.295], [4.804, 9.817, 6.152], [0.499, 3.717, 1.609], [8.373, 10.184, 3.987], [7.566, 5.024, 0.823], [9.704, 3.2, 2.349], [6.708, 0.764, 1.194], [1.317, 7.544, 9.684], [3.054, 8.047, 6.365], [2.383, 3.76, 0.084], [8.332, 6.904, 2.192], [6.164, 0.15, 6.362], [7.481, 5.796, 1.964], [6.855, 3.771, 0.645], [1.897, 6.764, 4.64], [5.994, 8.467, 8.718], [6.011, 3.199, 1.686], [2.622, 3.791, 5.035], [1.773, 1.153, 7.553], [2.14, 7.53, 7.337], [10.102, 3.472, 6.401], [5.446, 1.296, 3.189], [0.264, 8.006, 1.655], [8.706, 2.367, 4.763], [1.142, 3.486, 7.224], [1.516, 3.065, 0.843], [4.234, 8.701, 6.889], [9.814, 2.408, 5.604], [9.135, 8.821, 3.534], [4.487, 6.049, 0.971], [3.228, 5.285, 3.107], [2.23, 6.215, 3.283], [3.527, 3.108, 9.603], [4.167, 3.707, 8.379], [3.426, 4.2, 4.04], [6.832, 5.45, 5.936], [8.693, 10.036, 8.605], [2.693, 9.242, 2.689], [6.542, 9.41, 9.718], [4.369, 0.078, 0.387], [2.834, 7.766, 4.97]], "H": [[0.576, 4.799, 1.623], [4.131, 0.624, 9.674], [1.966, 6.808, 2.433], [4.317, 2.966, 0.147], [9.143, 6.377, 4.9], [3.984, 5.276, 6.944], [1.779, 4.397, 5.283], [5.99, 5.291, 5.261], [4.045, 7.552, 3.202], [8.37, 9.357, 7.818], [4.358, 9.0, 4.08], [0.317, 1.598, 5.541], [7.202, 6.472, 5.806], [10.097, 0.909, 0.702], [1.652, 4.438, 7.11], [6.65, 8.414, 7.851], [4.015, 0.701, 1.2], [6.331, 1.048, 5.772], [6.813, 3.294, 4.322], [0.003, 1.897, 8.444], [7.832, 3.055, 7.673], [5.537, 0.237, 3.381], [9.112, 3.916, 2.902], [3.214, 2.099, 9.346], [10.012, 9.723, 5.389], [6.325, 0.41, 7.41], [8.467, 8.714, 0.049], [0.906, 3.435, 8.288], [3.281, 10.155, 2.66], [7.302, 7.702, 3.877], [6.562, 2.16, 9.496], [3.048, 5.521, 8.418], [4.992, 1.857, 7.848], [5.083, 5.567, 0.203], [5.411, 3.266, 6.731], [2.368, 0.266, 7.409], [1.627, 1.984, 0.906], [3.559, 6.398, 0.53], [1.129, 0.495, 2.835], [7.311, 9.985, 3.946], [2.246, 4.835, 0.019], [6.063, 7.452, 9.156], [5.039, 6.946, 1.28], [0.33, 9.679, 9.672], [6.932, 9.635, 6.108], [10.077, 5.038, 4.297], [8.369, 0.829, 8.307], [6.454, 5.408, 6.961], [6.769, 5.537, 2.734], [8.527, 8.724, 5.654], [1.342, 9.763, 4.271], [2.822, 10.14, 5.693], [0.388, 9.179, 8.022], [4.771, 5.779, 8.429]]}}, "structure_relaxed_by_dft": {"cubic_cell_side_angstrom": 10.205, "positions_angstrom": {"C": [[3.504, 8.399, 9.207], [2.813, 2.486, 5.657], [4.996, 3.928, 2.389], [3.582, 8.314, 3.76], [1.419, 8.021, 0.826], [7.878, 4.349, 5.713], [5.876, 10.142, 0.421], [7.608, 3.213, 5.049], [0.033, 6.314, 7.937], [3.797, 1.618, 5.075], [1.324, 9.627, 3.246], [8.087, 0.53, 0.749], [8.835, 1.624, 3.497], [7.781, 3.583, 8.604], [7.044, 3.1, 9.656], [4.924, 2.902, 7.562], [9.391, 7.125, 1.299], [4.205, 5.076, 2.079], [9.274, 5.334, 7.648], [4.577, 8.54, 8.284], [2.326, 7.782, 8.754], [0.046, 9.914, 8.648], [9.913, 5.581, 5.197], [0.162, 6.786, 9.28], [4.013, 5.148, 7.91], [3.822, 0.295, 5.585], [0.663, 0.993, 8.302], [3.553, 9.002, 0.305], [8.418, 5.478, 9.963], [0.179, 8.734, 2.857], [9.255, 1.097, 1.182], [4.585, 2.03, 3.972], [9.293, 2.023, 2.309], [1.012, 6.75, 6.944], [2.581, 8.722, 1.261], [8.189, 7.804, 3.296], [6.132, 1.81, 2.058], [4.397, 3.329, 3.527], [0.927, 6.34, 5.604], [8.489, 4.802, 8.709], [9.024, 9.6, 4.816], [9.377, 6.472, 0.037], [8.027, 9.646, 9.893], [2.056, 2.303, 6.851], [9.27, 4.654, 6.276], [4.797, 9.796, 6.208], [0.527, 3.935, 1.494], [8.272, 0.653, 4.384], [7.494, 5.08, 0.787], [9.73, 3.41, 2.22], [6.749, 0.806, 1.158], [1.306, 7.517, 9.702], [3.055, 8.009, 6.392], [2.423, 3.872, 10.194], [8.287, 6.949, 2.175], [6.13, 0.164, 6.51], [7.39, 5.897, 1.92], [6.824, 3.806, 0.644], [1.911, 6.723, 4.671], [6.012, 8.411, 8.757], [6.025, 3.212, 1.7], [2.555, 3.701, 4.993], [1.815, 1.113, 7.577], [2.142, 7.487, 7.361], [10.095, 3.389, 6.381], [5.445, 1.263, 3.139], [0.259, 7.961, 1.684], [8.608, 2.139, 4.86], [1.146, 3.439, 7.217], [1.513, 3.227, 0.738], [4.238, 8.666, 6.927], [9.795, 2.291, 5.683], [9.205, 8.687, 3.63], [4.461, 5.997, 0.971], [3.179, 5.226, 3.098], [2.233, 6.194, 3.305], [3.567, 3.179, 9.558], [4.19, 3.724, 8.301], [3.362, 4.126, 4.003], [6.843, 5.417, 5.889], [8.726, 9.958, 8.571], [2.7, 9.211, 2.722], [6.569, 9.376, 9.741], [4.398, 0.033, 0.429], [2.851, 7.728, 4.989]], "H": [[0.653, 5.013, 1.53], [4.141, 0.611, 9.737], [2.068, 6.873, 2.489], [4.365, 3.111, 0.107], [9.166, 6.332, 4.908], [3.991, 5.259, 6.823], [1.687, 4.276, 5.23], [5.975, 5.247, 5.244], [4.058, 7.509, 3.202], [8.408, 9.209, 7.841], [4.391, 8.953, 4.084], [0.28, 1.46, 5.685], [7.247, 6.413, 5.678], [10.179, 0.868, 0.666], [1.649, 4.394, 7.084], [6.667, 8.342, 7.884], [4.064, 0.643, 1.266], [6.27, 1.117, 6.007], [6.639, 3.095, 4.58], [0.041, 1.858, 8.493], [7.798, 3.024, 7.679], [5.559, 0.197, 3.312], [9.137, 4.084, 2.833], [3.266, 2.146, 9.371], [9.983, 9.845, 5.277], [6.248, 0.333, 7.586], [8.503, 8.75, 0.098], [0.895, 3.421, 8.281], [3.282, 10.132, 2.692], [7.302, 7.741, 3.924], [6.529, 2.162, 9.519], [3.091, 5.552, 8.315], [5.012, 1.858, 7.835], [4.931, 5.469, 0.138], [5.423, 3.22, 6.655], [2.4, 0.217, 7.412], [1.576, 2.143, 0.828], [3.552, 6.488, 0.638], [1.113, 0.441, 2.894], [7.216, 0.473, 4.23], [2.334, 4.952, 10.111], [6.075, 7.396, 9.198], [5.185, 6.785, 1.254], [0.353, 9.604, 9.653], [6.927, 9.691, 6.221], [10.106, 4.993, 4.297], [8.389, 0.724, 8.192], [6.497, 5.441, 6.927], [6.66, 5.665, 2.688], [8.453, 9.067, 5.582], [1.373, 9.71, 4.334], [2.833, 10.06, 5.619], [0.423, 9.141, 7.98], [4.822, 5.785, 8.285]]}}, "run_times": ["melt and quenches on learned NEPs in LAMMPS, and an anneal on PET-MAD-S 1.6, 6 runs (138 to 139 atoms): 6,391 to 13,255 s each on 4 vCPUs (AMD EPYC).", "r²SCAN+rVV10 relaxation in VASP, 6 runs (138 to 139 atoms): 480 to 1,241 s each on 16 vCPUs (AMD EPYC, Intel Xeon).", "a step, with no result, 4 runs: 82 to 4,862 s each on 16 vCPUs (AMD EPYC).", "r²SCAN+rVV10 elastic constants in VASP, 6 runs (138 to 139 atoms): 780 to 1,807 s each on 16 vCPUs (AMD EPYC).", "HSE06 levels in VASP, 4 runs (138 to 139 atoms): 71 to 538 s each on 16 vCPUs (AMD EPYC, Intel Xeon).", "r²SCAN optical spectrum in VASP, 4 runs (138 to 139 atoms): 396 to 548 s each on 16 vCPUs (AMD EPYC)."]}